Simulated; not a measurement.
{"formula": "ScFe6Ge6", "space_group": "Cmcm", "property": "relaxed structure and formation energy", "method": {"name": "r²SCAN", "program": "dft", "known_error": "On magnetic metals in our tests, it missed measured formation enthalpies by 0.08 eV per atom and volumes by 2% on average. Its competing phases and elements may have used any of our builds. Put on one zero, their energies agreed within 0.13 meV per atom in nine of ten, but about one magnetic run in fifty ended in another state."}, "notes": ["A learned potential took the relaxation's first steps, and DFT finished it. No distortion of lower symmetry was looked for, except any that an order of spins or orbitals brings, so the crystal may be unstable against one.", "The hull is built from a list of measured and predicted phases of these elements, in the same method. Most of those were relaxed by a learned potential and then loosely by DFT, which in a few left the potential's cell as it was.", "In our tests the cohesive energies of 22 transition metals missed by 0.4 eV per atom on average, and a compound carries its elements' errors in proportion.", "The states at the Fermi level are averaged over about 0.1 eV.", "A label such as Fe1 counts that element's sites, in the structure's order.", "The formation energy is relative to hcp Sc (ferromagnetic in r²SCAN, unlike the real metal; the moments lower that metal by about 40 meV per Sc atom), ferromagnetic bcc Fe and diamond Ge.", "r²SCAN puts the magnetic metals Cr, Fe and Co too low in energy beside many of their compounds, so one that has been made can seem unstable, most of all where that element is among its competing phases. In our tests, the formation energies of CoSb, Co₂P, Zr₂Co, HfCo₂, FeGe, FeSi and Cr₃Si lay about 0.1 to 0.2 eV per atom above measured ones, but those of Pt's alloys with Cr or Fe (CrPt₃, FePt, FePt₃ and Fe₃Pt) lay about as far below.", "r²SCAN can give a metal moments that are too large, or that the real one lacks, and can choose the wrong order."], "structure": {"cell": {"a": 8.102, "b": 17.526, "c": 5.068}, "sites": [["Sc", "4c", 0, 0.1261, 0.25], ["Fe", "8d", 0.25, 0.25, 0], ["Fe", "8e", 0.2487, 0, 0], ["Fe", "8g", 0.2495, 0.375, 0.25], ["Ge", "4c", 0, 0.2921, 0.25], ["Ge", "4c", 0, 0.4597, 0.25], ["Ge", "4c", 0, 0.793, 0.25], ["Ge", "4c", 0, 0.9578, 0.25], ["Ge", "8g", 0.158, 0.6249, 0.25]], "relaxed_in": "r²SCAN", "before_relaxation": {"source": "a guess, made by putting other elements into another crystal's structure, and relaxing or resizing it with learned potentials", "space_group": "Cmcm", "cell": {"a": 8.093, "b": 17.49, "c": 5.063}, "sites": [["Sc", "4c", 0, 0.1255, 0.25], ["Fe", "8d", 0.25, 0.25, 0], ["Fe", "8e", 0.249, 0, 0], ["Fe", "8g", 0.2493, 0.3753, 0.25], ["Ge", "4c", 0, 0.2919, 0.25], ["Ge", "4c", 0, 0.4589, 0.25], ["Ge", "4c", 0, 0.7924, 0.25], ["Ge", "4c", 0, 0.9576, 0.25], ["Ge", "8g", 0.1555, 0.625, 0.25]]}}, "values": {"formation_energy_eV_per_atom": -0.207, "energy_above_hull_meV_per_atom": 0, "cohesive_energy_eV_per_atom": 4.46, "band_gap_eV": 0.0, "states_at_fermi_level_per_eV_per_atom": 0.38, "unenhanced_sommerfeld_coefficient_mJ_per_K2_per_mol_of_atoms": 0.89, "density_g_per_cm3": 7.53, "volume_Å3_per_atom": 13.84, "magnetic_order": "antiferromagnetic", "kind_of_order_is_decided_in_this_method": true, "net_moment_μB_per_formula_unit": 0.0, "dimensions_of_bonding": 3, "is_polar": false, "nearest_neighbours_Å": {"Fe–Ge": 2.49, "Ge–Ge": 2.56, "Sc–Ge": 2.77}, "neighbours": {"Sc": "8 Ge at 2.77 to 2.95 Å and 12 Fe (4 at 3.23 and 8 at 3.25 Å)", "Fe1, Fe2 and Fe3": "6 Ge at 2.49 to 2.64 Å, 4 Fe at 2.53 Å and 2 Sc at 3.23 to 3.25 Å [distorted icosahedron]", "Ge1": "6 Fe (2 at 2.49 and 4 at 2.50 Å), 1 Sc at 2.91 Å and 3 Ge at 2.94 Å", "Ge2": "6 Fe (4 at 2.50 and 2 at 2.51 Å) and 3 Ge (2 at 2.90 and 1 at 2.94 Å)", "Ge3": "6 Fe (2 at 2.49 and 4 at 2.51 Å), 3 Ge (1 at 2.89 and 2 at 2.94 Å) and 2 Sc at 2.90 Å", "Ge4": "6 Fe at 2.49 Å, 3 Ge (1 at 2.89 and 2 at 2.93 Å) and 3 Sc (2 at 2.93 and 1 at 2.95 Å)", "Ge5": "1 Ge at 2.56 Å, 6 Fe at 2.64 Å and 1 Sc at 2.77 Å"}, "lowest_mixture_of_other_formulas": [{"formula": "ScFe6Ge4", "space_group": "R-3m", "share_of_atoms": 0.846, "formation_energy_eV_per_atom": -0.232, "structure_is_from": "OQMD"}, {"formula": "Ge", "share_of_atoms": 0.154}], "energy_above_that_mixture_meV_per_atom": -11}, "measured": ["Measured on ScFe6Ge6 (P6/mmm): volume 13.66 Å³/atom (diffraction)."], "notes_on_the_results": {"notes": ["Another structure of this formula, one from the Materials Project in space group P6/mmm, lies 3 meV per atom below the crystal, which counts as a tie, and has nearly the same volume.", "The relaxed crystal is itself among the listed phases, one built by analogy with a form of YFe₆Ge₆."]}, "run_times": {"relaxation_and_ground_state": ["The learned potential PET-OMat, first guess at the structure, which DFT may not use (26 atoms): 12 s on 4 vCPUs (AMD EPYC).", "r²SCAN single point (26 atoms, 24 k-points, spin-polarised): 18 s on 4 vCPUs (AMD EPYC).", "r²SCAN single point, 76 runs: from 7 s (26 atoms, 120 k-points, light settings) to 2.4 min (26 atoms, 120 k-points, spin-polarised, light settings) on 16 vCPUs, summing to 54 min.", "r²SCAN relaxation, 3 runs (spin-polarised): from 39 s (26 atoms, 120 k-points, 6 steps) to 2.5 min (52 atoms, 64 k-points, 7 steps) on 16 vCPUs (AMD EPYC), summing to 4.5 min.", "r²SCAN single point (26 atoms, 120 k-points, spin-polarised, light settings): 5.2 min on 16 vCPUs (Intel Xeon).", "r²SCAN single point with band energies (52 atoms, 120 k-points, bands at 96 k-points, spin-polarised): 2.8 min on 16 vCPUs (AMD EPYC).", "Together these used 18 vCPU-hours."]}}